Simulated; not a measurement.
{"formula": "NH5VSe2O7", "space_group": "P2_1/m", "property": "phonon spectrum", "method": {"name": "harmonic phonons by finite displacements in r²SCAN+U", "program": "Our DFT code for the forces and phonopy 4.13 for the interpolation, with our own scripts for the force constants and sums", "known_error": "In our tests of r²SCAN, 11 of 136 crystals with a measured structure had an imaginary mode, and in 7 crystals whose lowest mode was at 20i to 73i cm⁻¹, VASP's lay within 9 cm⁻¹ of it."}, "notes": ["The force constants are from frozen waves at 8 distinct wavevectors, on a superlattice that is at least 8 Å across.", "The LO–TO splitting is from Born charges and ε∞ found by perturbation theory in our DFT code with PBEsol+U, on the crystal as relaxed in PBEsol+U, with a U of 2.4 eV on V, so the longitudinal modes and the highest frequency are less sure than the rest.", "The optical frequencies at Γ are without the shift of the longitudinal modes.", "The zone's boundary is listed only where a wave doubles the cell.", "The dispersion's lines are in the reciprocal axes of the conventional cell, and run from Γ up to the wave that doubles the primitive cell. A point with * is interpolated, which is least sure for the lowest branches, and can make a real mode imaginary. At ζ = 0 the longitudinal modes have their shift for that direction. On a superlattice under 10 Å across, a low mode with * can be off by half or more, as one was in our test of HfVGe. Only the lowest and the highest modes are listed, and … stands for the rest.", "A negative frequency is an imaginary one.", "Wavevectors q are in the reciprocal axes of the conventional cell.", "The remaining notes are on the crystal's structure and ground state.", "r²SCAN+U can choose the wrong magnetic order, or give one to a crystal that really has none.", "A U can give moments to a compound with one d electron that really has none, as it does the metal SrVO₃, and VO₂, whose ions really pair."], "caution": "Some of these results are doubtful; see the notes after them.", "values": {"has_imaginary_modes": true, "most_imaginary_frequency_cm-1": -610, "most_imaginary_at": "q = (1/2, 0, 1/2)", "highest_frequency_cm-1": 3450, "optical_frequencies_at_gamma_cm-1": [-592, -569, 65, 77, 81, 93, 94, 97, 104, 116, 117, 118, 131, 135, 146, 154, 158, 171, 173, 173, 178, 184, 187, 203, 212, 218, 218, 225, 233, 246, 257, 270, 272, 280, 287, 310, 314, 318, 321, 326, 334, 363, 372, 378, 380, 403, 407, 443, 476, 487, 491, 499, 501, 504, 559, 595, 601, 664, 680, 697, 766, 783, 788, 792, 803, 846, 850, 856, 874, 876, 902, 1117, 1125, 1419, 1426, 1439, 1449, 1456, 1466, 1495, 1509, 1695, 1718, 1752, 1755, 3222, 3224, 3247, 3261, 3389, 3390, 3440, 3442], "highest_longitudinal_frequency_at_gamma_cm-1": 3450, "frequencies_at_zone_boundary_cm-1": {"q = (1/2, 0, 1/2)": [-610, -482, 48, 63, 67, 68, 75, 87, 89, 91, 94, 108, 110, 112, 120, 128, 133, 134, 155, 155, 158, 180, 181, 184, 200, 203, 205, 209, 213, 217, 224, 232, 247, 255, 264, 293, 293, 302, 305, 307, 308, 316, 334, 338, 351, 351, 361, 364, 374, 376, 449, 453, 484, 492, 496, 516, 535, 536, 598, 613, 654, 671, 686, 734, 760, 772, 778, 797, 836, 837, 875, 888, 994, 996, 1122, 1130, 1428, 1440, 1443, 1461, 1464, 1480, 1518, 1519, 1688, 1690, 1719, 1721, 3227, 3230, 3250, 3252, 3390, 3391, 3441, 3443], "q = (1/2, 0, 0)": [-609, -582, 42, 54, 70, 74, 79, 86, 96, 100, 102, 104, 108, 110, 117, 119, 128, 132, 160, 163, 169, 175, 178, 188, 189, 192, 202, 214, 216, 219, 225, 227, 254, 263, 275, 276, 283, 290, 302, 316, 316, 321, 325, 327, 357, 364, 365, 368, 370, 374, 432, 480, 482, 493, 497, 508, 514, 556, 602, 606, 654, 672, 686, 738, 745, 781, 793, 798, 832, 833, 883, 896, 994, 995, 1122, 1130, 1428, 1441, 1443, 1462, 1464, 1480, 1518, 1519, 1688, 1690, 1719, 1721, 3226, 3231, 3250, 3252, 3390, 3393, 3441, 3442], "q = (1/2, 1/2, 0)": [-596, -596, 56, 56, 83, 83, 91, 91, 96, 96, 104, 104, 110, 110, 117, 117, 130, 130, 146, 146, 168, 168, 178, 178, 191, 191, 211, 211, 215, 215, 239, 239, 261, 261, 272, 272, 290, 290, 302, 302, 311, 311, 343, 343, 350, 350, 362, 362, 376, 376, 455, 455, 490, 490, 500, 500, 540, 540, 604, 604, 679, 679, 690, 690, 771, 771, 796, 796, 832, 832, 890, 890, 994, 994, 1126, 1126, 1434, 1434, 1450, 1450, 1475, 1475, 1519, 1519, 1689, 1689, 1720, 1720, 3228, 3228, 3251, 3251, 3391, 3391, 3441, 3441], "q = (0, 1/2, 0)": [-576, -576, 35, 35, 48, 48, 88, 88, 94, 94, 111, 111, 112, 112, 122, 122, 141, 141, 147, 147, 164, 164, 185, 185, 190, 190, 201, 201, 216, 216, 226, 226, 259, 259, 277, 277, 290, 290, 311, 311, 328, 328, 333, 333, 375, 375, 381, 381, 408, 408, 460, 460, 495, 495, 503, 503, 534, 534, 598, 598, 690, 690, 766, 766, 786, 786, 798, 798, 848, 848, 875, 875, 891, 891, 1123, 1123, 1427, 1427, 1442, 1442, 1463, 1463, 1501, 1501, 1708, 1708, 1754, 1754, 3223, 3223, 3261, 3261, 3390, 3390, 3441, 3441], "q = (1/2, 1/2, 1/2)": [-559, -559, 63, 63, 70, 70, 82, 82, 95, 95, 105, 105, 116, 116, 125, 125, 131, 131, 150, 150, 164, 164, 167, 167, 192, 192, 210, 210, 220, 220, 253, 253, 261, 261, 272, 272, 292, 292, 302, 302, 309, 309, 330, 330, 354, 354, 362, 362, 375, 375, 456, 456, 487, 487, 512, 512, 532, 532, 605, 605, 679, 679, 696, 696, 764, 764, 792, 792, 836, 836, 882, 882, 994, 994, 1126, 1126, 1433, 1433, 1450, 1450, 1475, 1475, 1519, 1519, 1689, 1689, 1720, 1720, 3228, 3228, 3251, 3251, 3390, 3390, 3442, 3442], "q = (0, 0, 1/2)": [-519, -75, 28, 35, 77, 79, 84, 90, 93, 94, 97, 105, 109, 110, 115, 115, 147, 148, 156, 160, 164, 173, 187, 187, 190, 201, 204, 216, 217, 218, 235, 250, 255, 259, 276, 280, 293, 303, 310, 322, 324, 326, 328, 361, 372, 373, 374, 384, 412, 460, 465, 479, 484, 492, 521, 527, 553, 592, 603, 664, 680, 692, 736, 764, 782, 796, 800, 803, 837, 849, 874, 875, 878, 1023, 1117, 1128, 1419, 1423, 1446, 1449, 1457, 1468, 1495, 1542, 1694, 1724, 1752, 1756, 3222, 3225, 3247, 3259, 3389, 3391, 3441, 3450], "q = (0, 1/2, 1/2)": [-326, -326, 51, 51, 69, 69, 84, 84, 89, 89, 107, 107, 114, 114, 134, 134, 142, 142, 154, 154, 164, 164, 179, 179, 190, 190, 200, 200, 225, 225, 229, 229, 261, 261, 282, 282, 285, 285, 310, 310, 330, 330, 333, 333, 368, 368, 380, 380, 425, 425, 458, 458, 506, 506, 525, 525, 534, 534, 598, 598, 691, 691, 771, 771, 786, 786, 799, 799, 841, 841, 874, 874, 925, 925, 1122, 1122, 1422, 1422, 1446, 1446, 1464, 1464, 1505, 1505, 1716, 1716, 1754, 1754, 3223, 3223, 3254, 3254, 3389, 3389, 3444, 3444]}, "dispersion_cm-1": {"(ζ, 0, 0)": {"ζ = 0": [-592, -534, 0, 0, 0, 65, 77, 81, 93, 94, 97, 104, 116, 117, 118, 131, 136, "…", 3261, 3390, 3394, 3440, 3442], "ζ = 1/4*": [-601, -568, 39, 41, 57, 61, 65, 72, 86, 90, 101, 103, 113, 117, 123, "…", 3256, 3390, 3393, 3441, 3442], "ζ = 1/2": [-609, -582, 42, 54, 70, 74, 79, 86, 96, 100, 102, 104, 108, 110, 117, "…", 3252, 3390, 3393, 3441, 3442]}, "(0, ζ, 0)": {"ζ = 0": [-586, -569, 0, 0, 0, 65, 77, 81, 93, 94, 97, 104, 117, 118, 121, 131, 135, "…", 3265, 3389, 3390, 3440, 3442], "ζ = 1/4*": [-583, -571, 14, 24, 51, 55, 69, 91, 92, 94, 103, 104, 116, 117, 119, "…", 3264, 3389, 3390, 3441, 3441], "ζ = 1/2": [-576, -576, 35, 35, 48, 48, 88, 88, 94, 94, 111, 111, 112, 112, 122, 122, 141, 141, 147, 147, 164, 164, 185, 185, 190, 190, 201, 201, 216, 216, "…", 1754, 1754, 3223, 3223, 3261, 3261, 3389, 3389, 3441, 3441]}, "(0, 0, ζ)": {"ζ = 0": [-592, -80, 0, 0, 0, 65, 77, 81, 93, 97, 98, 104, 116, 117, 118, 131, 136, "…", 3261, 3390, 3391, 3440, 3450], "ζ = 1/4*": [-555, -77, 16, 24, 52, 78, 78, 87, 89, 93, 97, 103, 109, 117, 119, "…", 3260, 3389, 3391, 3441, 3450], "ζ = 1/2": [-519, -75, 28, 35, 77, 79, 84, 90, 93, 94, 97, 105, 109, 110, 115, "…", 3259, 3389, 3391, 3441, 3450]}}, "density_of_states": {"bin_width_cm-1": 200, "percent_of_modes": [25, 24, 10, 10, 6, 2, 0, 8, 4, 0, 0, 0, 0, 0, 0, 0, 6, 2], "percent_imaginary": 2.1}, "mean_frequency_cm-1": null, "zero_point_energy_meV_per_atom": null, "vibrational_entropy_J_per_K_mol_atoms": null, "isochoric_heat_capacity_J_per_K_mol_atoms": null}, "structure": {"cell": {"a": 4.008, "b": 10.526, "c": 7.909, "beta": 97.97}, "sites": [["N", "2e", 0.3563, 0.25, 0.9838], ["H", "2a", 0, 0, 0], ["H", "2e", 0.1894, 0.25, 0.8735], ["H", "2e", 0.2274, 0.25, 0.0869], ["H", "4f", 0.5049, 0.17, 0.9824], ["V", "2e", 0.9255, 0.25, 0.4553], ["Se", "4f", 0.207, 0.508, 0.3085], ["O", "2e", 0.5222, 0.25, 0.4635], ["O", "4f", 0.0414, 0.6244, 0.7285], ["O", "4f", 0.0728, 0.1174, 0.6319], ["O", "4f", 0.2094, 0.5517, 0.1006]], "relaxed_in": "r²SCAN+U (U = 1 eV on V)", "starting_structure": "a measured one from the Crystallography Open Database"}, "ground_state": {"method": "r²SCAN+U", "program": "our DFT code", "energy_above_hull_meV_per_atom": 60, "magnetic_order": "antiferromagnetic"}, "notes_on_the_results": {"notes": ["There are imaginary modes at 8 of the 8 wavevectors that were calculated. The lowest calculated mode is 610i cm⁻¹ at q = (1/2, 0, 1/2). It has 69% of its kinetic energy on H and 23% on O. H moves furthest. So the crystal would distort at 0 K, unless zero-point motion prevents it. Heat can make such a structure stable, which harmonic phonons can't show.", "The sums over the modes don't count as values, since they need every mode to be real. With every imaginary mode, which is 2.1% of all, taken as a real one of the same size, the sums over the zone give a mean frequency of 781 cm⁻¹, a zero-point energy of 145.3 meV per atom, and at 298 K an entropy of 16.3 and a heat capacity of 14.5 J/(K·mol of atoms). The lowest gap in the spectrum runs from 804 to 831 cm⁻¹.", "The forces are those of its calculated antiferromagnetic order at 0 K."]}, "run_times": {"this_property": ["Our DFT code, r²SCAN+U single point, 237 runs (spin-polarised): from 26 s (32 atoms, 96 k-points) to 4.2 min (64 atoms, 48 k-points) on 16 vCPUs, summing to 5.4 h.", "Our DFT code, PBEsol+U single point, 2 runs (32 atoms, 36 k-points, spin-polarised): 18 to 26 s each on 4 vCPUs (AMD EPYC).", "Our DFT code, PBEsol+U search for the lowest filling of the orbitals (32 atoms, 8 k-points, spin-polarised, light settings): 11 s on 4 vCPUs (AMD EPYC).", "Our DFT code, PBEsol+U relaxation, 2 runs (32 atoms, spin-polarised): 42 s (120 k-points, 2 steps) and 88 s (36 k-points, 11 steps) on 16 vCPUs (Intel Xeon).", "Our DFT code, PBEsol+U single point with band energies, 2 runs (32 atoms, 120 k-points, spin-polarised): 24 s (bands at 33 k-points) and 2.1 min (bands at 90 k-points) on 16 vCPUs.", "Our DFT code, PBEsol+U DFPT permittivity and Born charges with their ground state (32 atoms, 48 k-points, further k-points of its own for the field's response, spin-polarised): 56 s on 16 vCPUs (AMD EPYC).", "phonopy, phonon spectrum and thermal properties from given force constants (32 atoms): 10 s on 4 vCPUs (AMD EPYC).", "phonopy, phonon density of states from given force constants (32 atoms): 4 s on 4 vCPUs (AMD EPYC).", "phonopy, phonon dispersion from given force constants (32 atoms): 2 s on 4 vCPUs (AMD EPYC).", "Together these used 87 vCPU-hours."]}}